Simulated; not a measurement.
{"step": "CHC* → CH* + C*", "covered_by": "N*, 6 in the cell, or 5.8 a nm²", "face": "Ir(111)", "about": "Part of a network of reactions for the thermal atomic layer deposition of Ir on itself. The slab was cut from the crystal at rev-vdW-DF2's lattice (a = 3.859 Å), and is 11.1 Å thick, with its lowest 67% of atoms held. In rev-vdW-DF2's tests of this slab with Cl, CO and an adatom, a finer k-mesh than the energies' moved an energy of adsorption by up to 0.02 eV (1.0%), a wider cell (where the site was the same) by 0.05 eV (2.3%), and more held layers by 0.06 eV (2.9%), where the percentages are of those energies' mean size.", "method": "Plane-wave PAW DFT in our DFT code. rev-vdW-DF2 made the structures and vibrations, from starts that learned potentials proposed, and r²SCAN+rVV10, optB88-vdW and RPBE are single points on those structures. optB88-vdW is close kin to rev-vdW-DF2, so their agreement shows little. RPBE has no dispersion, so it binds large fragments too weakly, to the slab and to each other. A star marks what is adsorbed. Energies are electronic, with no zero-point energy unless they say so. PET-MAD ran with D3 dispersion. The slab is Ir96, with its lowest 64 atoms held, in a cell of 1.03 nm² by 27.5 Å, with a dipole correction. Its k-mesh is 2×2 shifted for structures and 3×3 shifted for energies, which are extrapolated from a Gaussian smearing of 0.2 eV. Each energy had a search for lower electronic states. rev-vdW-DF2's also tested for a magnet, and the other methods have spin only where it found one. In a bond or a structure the slab's atoms are marked (s) and the layer's (l), and z is from the slab's highest atom under the layer alone. Atoms count as bonded within 1.22 times the sum of their covalent radii plus 0.1 Å, and hollows of different stacking aren't told apart. Wavenumbers are with the slab held still, so by the reduced mass the stretch of a bond to one of its atoms is too low, by up to about half where that atom is much the lighter. The layer is held still too, so the stretch of a heavy atom's bond to one of its light atoms can be several times too low. The layer's copies are spectators, and whatever the equation names is added to them. Every structure has that same count, which stay whole on the slab but are arranged anew, and its energy is taken against the layer alone, as its own search arranged it, which needn't be the lowest way. What is added can squeeze the spectators into the rest of a small cell, which can cost more than on a wide face at this coverage. Only a metal atom that is added, bare or in a complex, may bond to spectators, and not if one of its ligands is their like. Any other bond to one counts as another species, and so as another step. Whether such a layer would form, or last at a process's temperature, isn't tested here. Each reactant and product is at its lowest found, in a cell of its own with the whole layer.", "the_layer_alone_in_rev-vdW-DF2": {"copies_by_their_bonds": {"N to 3 Ir": 6}}, "search": "The learned potential PET-MAD began 18 scans and 40 guesses with the bonds half made, tried tops in 112 further arrangements of the spectators, and refined the lowest. DFT tried 3 of its lowest paths, and a lower one may exist. Moves between sites, of the spectators too, are taken to be faster than the step.", "known_errors": ["Against 15 barriers of small molecules on Ru, Rh, Ir and NiAl, derived from measurements (three are those of functionals that match molecular beams, one of them RPBE), the mean absolute error was 0.41 eV (46% of the mean size) in rev-vdW-DF2, 0.50 (55%) in r²SCAN+rVV10, 0.35 (39%) in optB88-vdW and 0.16 (18%) in RPBE. On average rev-vdW-DF2 put the 7 from the gas 0.56 eV (77%) too low, the 5 splittings on the surface 0.29 eV (31%) too low and the 3 recombinations 0.28 eV (22%) too high. In rev-vdW-DF2, 29 differences between them of over 0.2 eV (0.87 on average) were 58% off, and 86% had the right sign. So rev-vdW-DF2 missed our pass mark (0.2 eV and 25%, with differences under 50% off and 85% right in sign). RPBE met it. Trends between faces are barely tested. No measured case had a halogen, a precursor or a large ligand, or was on Mo or a silicide.", "That check is of clean faces. Among spectators only two values were checked, water's binding among O on Ru and CO's barrier to burning among O on Rh (with 0.44 of a layer, against the measured 0.5), and the mean absolute error was 0.18 eV (20% of the mean size) in rev-vdW-DF2, 0.33 (37%) in r²SCAN+rVV10, 0.18 (21%) in optB88-vdW and 0.27 (30%) in RPBE. These are too few for a pass.", "A lower arrangement may exist. A fragment that is no step's reactant has seldom had such a start.", "Of 161 random states and tops on covered faces, a search twice as long from another seed found one lower by over 0.1 eV for 29 (18%), by 1.12 eV at most, and only a higher one for 25. It found one for 1 of the 2 that had none.", "In 14 random cases with no spin in the narrower cells, VASP's r²SCAN+rVV10 gave the saddles' heights over their two ends within 0.008 eV of this program's on average (1.0% of their mean size), and 0.04 eV at worst."], "outcome": "The top is a saddle that was converged on DFT's forces, with a negative curvature along its mode. DFT relaxations from its two sides gave the structures before and after it. Those could stop at 0.05 eV/Å, so either may be a shelf and no true minimum.", "top_above_the_reactants_eV": {"covered": {"rev-vdW-DF2": 1.32, "r²SCAN+rVV10": 1.41, "optB88-vdW": 1.37, "RPBE": 1.37, "range": "0.09 eV, 7% of their mean size (0.09 eV without RPBE)"}, "clean": {"rev-vdW-DF2": 0.72, "r²SCAN+rVV10": 0.73, "optB88-vdW": 0.74, "RPBE": 0.76}}, "top_above_the_products_eV": {"covered": {"rev-vdW-DF2": 1.27, "r²SCAN+rVV10": 1.4, "optB88-vdW": 1.25, "RPBE": 1.23, "range": "0.17 eV, 13% of their mean size (0.15 eV without RPBE)"}, "clean": {"rev-vdW-DF2": 1.44, "r²SCAN+rVV10": 1.53, "optB88-vdW": 1.41, "RPBE": 1.41}}, "reaction_energy_eV": {"covered": {"rev-vdW-DF2": 0.05, "r²SCAN+rVV10": 0.01, "optB88-vdW": 0.12, "RPBE": 0.15, "range": "0.14 eV, of values near zero (0.11 eV without RPBE)", "signs": "too near zero to tell"}, "clean": {"rev-vdW-DF2": -0.72, "r²SCAN+rVV10": -0.79, "optB88-vdW": -0.68, "RPBE": -0.65}}, "rise_of_the_top_from_the_clean_face_eV": {"rev-vdW-DF2": 1.63, "r²SCAN+rVV10": 1.78, "optB88-vdW": 1.64, "RPBE": 1.65, "range": "0.15 eV, 9% of their mean size (0.15 eV without RPBE)", "signs": "agree"}, "rates": {"about": "By transition-state theory, at kT/h over the highest in free energy of the top and the two sides, with no tunnelling, diffusion or count of equivalent paths. Where two fragments meet, a constant is per site, and is to be multiplied by both coverages. The adsorbate's atoms vibrate harmonically on a rigid slab, with imaginary modes and those under 50 cm⁻¹ raised to that, which understates the entropy of what is loosely bound. They leave out the layer's own vibrations and the entropy of its arrangements.", "°C": [200, 300, 400], "forward": {"rev-vdW-DF2_zero_point_change_to_the_top_eV": -0.05, "rev-vdW-DF2_prefactor_over_the_top_at_300_°C_per_s": "4.1e+12", "log10_rate_constant_per_s": {"rev-vdW-DF2": [-0.9, 1.5, 3.1], "r²SCAN+rVV10": [-1.9, 0.7, 2.5], "optB88-vdW": [-1.4, 1.0, 2.8], "RPBE": [-1.5, 1.0, 2.7], "range": [1.0, 0.8, 0.6], "range_without_RPBE": [1.0, 0.8, 0.6]}}, "backward": {"rev-vdW-DF2_zero_point_change_to_the_top_eV": -0.04, "rev-vdW-DF2_prefactor_over_the_top_at_300_°C_per_s": "1.1e+13", "log10_rate_constant_per_s": {"rev-vdW-DF2": [-0.1, 2.2, 3.9], "r²SCAN+rVV10": [-1.5, 1.1, 2.9], "optB88-vdW": [0.2, 2.5, 4.1], "RPBE": [0.4, 2.6, 4.2], "range": [1.9, 1.5, 1.3], "range_without_RPBE": [1.7, 1.4, 1.2]}}}, "in_rev-vdW-DF2": {"apart": {"CHC*": "C to 3 Ir; C to 2 Ir", "CH*": "C to 3 Ir", "C*": "C to 3 Ir"}, "along_the_path": {"before": {"eV_against_the_top_on_the_structures_mesh": -1.25, "parting_C1–C2_Å": 1.41, "bonded": "C to 3 Ir; C to 2 Ir"}, "top": {"eV_against_the_top_on_the_structures_mesh": 0.0, "parting_C1–C2_Å": 1.99, "bonded": "C to 3 Ir; C to 2 Ir"}, "after": {"eV_against_the_top_on_the_structures_mesh": -0.83, "parting_C1–C2_Å": 2.7, "bonded": "C to 3 Ir (×2)"}}, "at_the_top": {"bonds_to_the_slab_Å": {"C1–Ir(s)": [1.93, 2.02, 2.1], "C2–Ir(s)": [1.98, 2.0]}, "own_bonds_Å": {"C2–H3": 1.09}, "bader_charge_e": -0.52, "bader_charges_e": {"C1": -0.39, "C2": -0.27, "H3": 0.15}, "work_function_eV": {"the_layer_alone": 6.12, "with_it": 5.9}, "wavenumbers_cm-1": "516i 294 472 502 589 663 712 864 3088", "to_the_nearest_spectators_Å": ["C2–N(l) 2.96", "C1–N(l) 3.01", "C1–N(l) 3.16"], "structure_Å": "C1 0.00 0.00 1.12; C2 -1.97 0.02 1.34; H3 -2.18 -0.13 2.41; Ir(s) 0.23 1.44 -0.14; Ir(s) 1.56 -0.96 0.09; Ir(s) -1.18 -1.05 -0.14; Ir(s) -2.43 1.42 0.03; N(l) -3.83 2.32 1.14; N(l) 3.01 -0.05 1.13; N(l) 1.59 -2.74 1.10"}}, "notes": ["On the clean face, the C–C distance is already 2.17 Å in the minimum before the saddle, which is past what counts as a bond."], "run_times": ["a search for a fragment's layers with the learned potential PET-MAD (116 atoms): 1,474 s on 16 vCPUs (AMD EPYC).", "anneals by molecular dynamics, and relaxations with a learned potential, and not DFT (102 atoms): 120 s on one shared H100.", "relaxations with a learned potential, and not DFT (102 atoms): 1 s on one shared H100.", "rev-vdW-DF2 relaxation of a slab in our DFT code, 5 runs (102 atoms): 79 to 119 s each on 16 vCPUs (AMD EPYC).", "rev-vdW-DF2 single point on a slab in our DFT code, with a search for lower electronic states, 3 runs (102 to 105 atoms): 48 to 696 s each on 16 vCPUs (AMD EPYC).", "a search for a fragment's poses with the learned potential PET-MAD (99 atoms): 126 s on 16 vCPUs (AMD EPYC).", "a search for a step's saddles with the learned potential PET-MAD, 3 runs (99 to 105 atoms): 342 to 1,380 s each on 16 vCPUs (AMD EPYC, Intel Xeon).", "a search for a fragment's poses among spectators with the learned potential PET-MAD (105 atoms): 328 s on 16 vCPUs (AMD EPYC).", "rev-vdW-DF2 search for a saddle and its ends in our DFT code, with the learned potential PET-MAD choosing the steps (105 atoms): 1,335 s on 16 vCPUs (AMD EPYC).", "r²SCAN+rVV10 single point on a slab in our DFT code, with a search for lower electronic states, 2 runs (102 to 105 atoms): 267 to 371 s each on 16 vCPUs (AMD EPYC).", "optB88-vdW single point on a slab in our DFT code, with a search for lower electronic states, 2 runs (102 to 105 atoms): 83 to 154 s each on 16 vCPUs (AMD EPYC, Intel Xeon).", "RPBE single point on a slab in our DFT code, with a search for lower electronic states, 2 runs (102 to 105 atoms): 47 to 94 s each on 16 vCPUs (AMD EPYC).", "rev-vdW-DF2 force constants of an adsorbate by finite differences in our DFT code (105 atoms): 519 s on 16 vCPUs (AMD EPYC)."]}